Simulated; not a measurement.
{"series": "Ge on As's site in AlAs, at each charge, as a scatterer of heat", "what_changes": "the charge", "about": "These values are gathered from the members' own records, and the series may have further members that aren't given here. A pair of members is compared in the methods that have both. The methods disagree on it if two put it in opposite orders, each by more than any stated margin, and it's otherwise too close to tell if one is within that margin. Signs are counted likewise. A percentage is null where the mean size is within the margin. Agreement between methods doesn't show that they're right.", "quantities": [{"quantity": "the thermal resistivity that 1e20 defects per cm³ add at 300 K, in m K/kW", "methods_and_checks": ["Each value is from VASP's force constants in that method, our T-matrix for one defect, and phono3py's Boltzmann equation, with our own sum over the three lowest branches. HSE06 and PBEsol take part of their force constants from r²SCAN, so the three aren't independent. Scattering by free carriers is left out, and for dopants that give them the measured added resistivity is typically four times r²SCAN's. For other impurities r²SCAN's is typically off by a factor of 1.6, either way. Both missed our pass mark of 1.5. Defects nearly always lower the conductivity, so the tally of signs says little here."], "members": [{"member": "a charge of +1", "note": "It's rough in every method, for a reason that its own record gives.", "r²SCAN": 19.4, "HSE06": 21.7, "PBEsol": 16.2}, {"member": "a charge of −1", "r²SCAN": 2.09, "HSE06": 2.11, "PBEsol": 2.4}], "agreement": {"all methods": {"on_each_member's_sign": {"agree": 2, "disagree": 0}, "on_each_pair's_order": {"agree": 1, "disagree": 0}}, "HSE06 against r²SCAN": {"on_each_member's_sign": {"agree": 2, "disagree": 0}, "on_each_pair's_order": {"agree": 1, "disagree": 0}, "mean_difference": 1.16, "mean_absolute_difference_as_percent_of_the_mean_size": 10.8, "mean_absolute_difference_in_changes_between_members_as_percent_of_their_mean_size": 13.2}, "PBEsol against r²SCAN": {"on_each_member's_sign": {"agree": 2, "disagree": 0}, "on_each_pair's_order": {"agree": 1, "disagree": 0}, "mean_difference": -1.44, "mean_absolute_difference_as_percent_of_the_mean_size": 16.3, "mean_absolute_difference_in_changes_between_members_as_percent_of_their_mean_size": 20.3}}}, {"quantity": "the fall in the conductivity, as a mean over directions, at 300 K with 1e20 defects per cm³, in per cent", "methods_and_checks": ["Each value is from VASP's force constants in that method, our T-matrix for one defect, and phono3py's Boltzmann equation, with our own sum over the three lowest branches. HSE06 and PBEsol take part of their force constants from r²SCAN, so the three aren't independent. Scattering by free carriers is left out, and for dopants that give them the measured added resistivity is typically four times r²SCAN's. For other impurities r²SCAN's is typically off by a factor of 1.6, either way. Both missed our pass mark of 1.5. Defects nearly always lower the conductivity, so the tally of signs says little here."], "members": [{"member": "a charge of +1", "note": "It's rough in every method, for a reason that its own record gives.", "r²SCAN": 66.0, "HSE06": 68.4, "PBEsol": 53.4}, {"member": "a charge of −1", "r²SCAN": 17.3, "HSE06": 17.4, "PBEsol": 14.5}], "agreement": {"margin": 1.0, "all methods": {"on_each_member's_sign": {"agree": 2, "disagree": 0}, "on_each_pair's_order": {"agree": 1, "disagree": 0}}, "HSE06 against r²SCAN": {"on_each_member's_sign": {"agree": 2, "disagree": 0}, "on_each_pair's_order": {"agree": 1, "disagree": 0}, "mean_difference": 1.25, "mean_absolute_difference_as_percent_of_the_mean_size": 3.0, "mean_absolute_difference_in_changes_between_members_as_percent_of_their_mean_size": 4.7}, "PBEsol against r²SCAN": {"on_each_member's_sign": {"agree": 2, "disagree": 0}, "on_each_pair's_order": {"agree": 1, "disagree": 0}, "mean_difference": -7.7, "mean_absolute_difference_as_percent_of_the_mean_size": 18.5, "mean_absolute_difference_in_changes_between_members_as_percent_of_their_mean_size": 20.1}}}, {"quantity": "the guest's mean stiffness against being moved alone, as a change in per cent from that of the atom that it replaces", "methods_and_checks": ["Each value is from VASP's force constants in that method, our T-matrix for one defect, and phono3py's Boltzmann equation, with our own sum over the three lowest branches. HSE06 and PBEsol take part of their force constants from r²SCAN, so the three aren't independent. Scattering by free carriers is left out, and for dopants that give them the measured added resistivity is typically four times r²SCAN's. For other impurities r²SCAN's is typically off by a factor of 1.6, either way. Both missed our pass mark of 1.5."], "members": [{"member": "a charge of +1", "note": "It's rough in every method, for a reason that its own record gives.", "r²SCAN": -35.0, "HSE06": -42.0, "PBEsol": -25.0}, {"member": "a charge of −1", "r²SCAN": 9.0, "HSE06": 8.0, "PBEsol": 8.0}], "agreement": {"margin": 2.0, "all methods": {"on_each_member's_sign": {"agree": 2, "disagree": 0}, "on_each_pair's_order": {"agree": 1, "disagree": 0}}, "HSE06 against r²SCAN": {"on_each_member's_sign": {"agree": 2, "disagree": 0}, "on_each_pair's_order": {"agree": 1, "disagree": 0}, "mean_difference": -4.0, "mean_absolute_difference_as_percent_of_the_mean_size": 18.2, "mean_absolute_difference_in_changes_between_members_as_percent_of_their_mean_size": 13.6}, "PBEsol against r²SCAN": {"on_each_member's_sign": {"agree": 2, "disagree": 0}, "on_each_pair's_order": {"agree": 1, "disagree": 0}, "mean_difference": 4.5, "mean_absolute_difference_as_percent_of_the_mean_size": 25.0, "mean_absolute_difference_in_changes_between_members_as_percent_of_their_mean_size": 25.0}}}]}